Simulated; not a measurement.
{"formula": "Mg4TiPd5", "space_group": "P4/mmm", "property": "electric field gradients and quadrupole couplings", "method": {"name": "r²SCAN", "program": "our DFT code", "known_error": "In our tests on 74 crystals, none a known magnet or with a U, 83 quadrupole couplings lay typically 10% from the measured ones, but small ones can be far off, and in four salts with nearly degenerate d orbitals Fe's Mössbauer splittings were mostly 1.6 to 3 times too large."}, "notes": ["The gradients are for atoms at rest. Vzz is the tensor's principal value of largest size. A coupling is the size of eQVzz/h, for the isotope's tabulated quadrupole moment Q (Stone, IAEA, INDC(NDS)-0833, 2021). A site's number counts its element's sites in the structure's order.", "The gradients are those of the magnetic state, whose order, uneven filling of the orbitals or slight distortion can give a site a gradient or an asymmetry that the structure's symmetry forbids. Where it makes a site's atoms differ, the largest is given. An NQR line leaves out the hyperfine field of that order, which would split it.", "The remaining notes are on the crystal's structure and ground state.", "r²SCAN can give a metal moments that are too large, or that the real one lacks, and can choose the wrong order."], "caution": "Some of these results are doubtful; see the notes after them.", "values": {"sites": {"Mg1": {"Vzz_1e21_V_per_m2": -0.4, "asymmetry": 0.0, "isotope": "25Mg", "quadrupole_coupling_size_MHz": 1.93, "highest_NQR_line_MHz": 0.579}, "Mg2": {"Vzz_1e21_V_per_m2": -0.41, "asymmetry": 0.0, "isotope": "25Mg", "quadrupole_coupling_size_MHz": 1.99, "highest_NQR_line_MHz": 0.598}, "Ti": {"Vzz_1e21_V_per_m2": 0.73, "asymmetry": 0.0, "Vzz_axis": "along c", "isotope": "49Ti", "quadrupole_coupling_size_MHz": 4.36, "highest_NQR_line_MHz": 0.934}, "Pd1": {"Vzz_1e21_V_per_m2": 3.79, "asymmetry": 0.0, "isotope": "105Pd", "quadrupole_coupling_size_MHz": 60.4, "highest_NQR_line_MHz": 18.1}, "Pd2": {"Vzz_1e21_V_per_m2": null}, "Pd3": {"Vzz_1e21_V_per_m2": 3.62, "asymmetry": 0.0, "isotope": "105Pd", "quadrupole_coupling_size_MHz": 57.8, "highest_NQR_line_MHz": 17.3}}}, "structure": {"cell": {"a": 3.017, "c": 17.224}, "sites": [["Mg", "2g", 0, 0, 0.2017], ["Mg", "2g", 0, 0, 0.4006], ["Ti", "1a", 0, 0, 0], ["Pd", "1d", 0.5, 0.5, 0.5], ["Pd", "2h", 0.5, 0.5, 0.0985], ["Pd", "2h", 0.5, 0.5, 0.3014]], "relaxed_in": "r²SCAN", "starting_structure": "a calculated one from the Alexandria database"}, "ground_state": {"method": "r²SCAN", "program": "our DFT code", "energy_above_hull_meV_per_atom": 4, "magnetic_order": "antiferromagnetic", "kind_of_order_is_decided_in_this_method": false}, "notes_on_the_results": {"notes": ["In 10²¹ V/m², Vzz comes out as +1.18 (asymmetry 0.00) at Pd2. That isn't given as a value, since it changes much with the k-points.", "At Ti, a coarser mesh of k-points changes the gradient by 24%.", "The gradient at Pd1 and Pd3 is what is left of large parts that cancel. In our repeats of gradients over 0.3 × 10²¹ V/m² that passed our other checks, our DFT code's and VASP's sizes differed by over a quarter at 3 of 36 sites of Pd and 12 of 55 of Pt.", "At Mg1, Mg2, Pd1 and Pd3, a coarser mesh of k-points may change the gradient by up to a quarter, or by 0.04 × 10²¹ V/m² where it is small.", "The remaining notes are on the crystal's structure and ground state.", "The magnetic order is undecided, since the lowest states are too close to rank with confidence."]}, "run_times": {"this_property": ["Our DFT code, r²SCAN single point with electric field gradients, 2 runs (20 atoms, spin-polarised): 30 s (256 k-points) and 54 s (648 k-points) on 16 vCPUs (AMD EPYC)."]}}